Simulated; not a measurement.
{"material": "amorphous Co₅₅P₂₅Zr₁₅B₅", "nominal_atomic_percent": {"B": 5.0, "Co": 55.0, "P": 25.0, "Zr": 15.0}, "how_its_cells_were_made": "The learned potential PET-OMat-S 1.0 cooled 4 melts of about 100 atoms (starting temperature 3000 to 3500 K) at 84 to 96 K/ps, with its pressure corrected to DFT's, to 45% of their starting temperature, and then to 300 K in a few ps. VASP, in r²SCAN at one k-point, with collinear spin from a ferromagnetic start, then relaxed each glass's atoms and volume at 0 K. So fast a quench leaves more disorder than a real glass has, and the composition may really crystallise or unmix.", "cell": "Number 1 of 4. One cell's values scatter about the glass's.", "atoms_in_the_cell": {"B": 5, "Co": 54, "P": 25, "Zr": 15}, "structure": {"method": "A learned potential's quench, relaxed in r²SCAN by VASP.", "cubic_cell_side_angstrom": 10.689, "positions_angstrom": {"B": [[4.6, 3.09, 3.62], [6.4, 7.53, 2.26], [10.52, 5.73, 6.45], [8.46, 9.61, 1.06], [6.58, 0.51, 3.64]], "Co": [[8.52, 1.98, 7.96], [10.47, 5.66, 1.66], [0.61, 10.28, 8.89], [6.44, 6.87, 7.22], [4.92, 9.31, 1.13], [5.88, 7.88, 4.26], [8.95, 9.22, 9.71], [3.96, 7.46, 6.31], [8.56, 0.4, 4.32], [0.69, 8.33, 4.03], [10.55, 3.69, 3.37], [5.41, 2.64, 10.53], [6.48, 4.93, 5.73], [4.43, 3.43, 5.54], [1.21, 7.22, 6.7], [9.7, 10.63, 6.82], [4.8, 1.17, 4.53], [6.19, 2.97, 7.06], [7.64, 5.01, 8.17], [6.81, 5.79, 3.35], [2.14, 6.8, 2.39], [7.04, 9.49, 2.57], [5.91, 1.09, 8.61], [0.1, 9.57, 0.52], [1.08, 1.46, 2.23], [2.73, 9.86, 10.33], [9.67, 6.64, 8.29], [1.2, 5.21, 8.6], [9.01, 5.04, 5.09], [8.99, 3.25, 1.58], [0.65, 0.17, 4.61], [3.15, 3.97, 1.39], [4.94, 6.54, 1.43], [7.05, 8.12, 0.46], [5.65, 5.74, 9.19], [9.88, 10.02, 2.6], [8.04, 8.71, 7.48], [3.25, 5.93, 10.12], [0.52, 3.23, 0.72], [2.44, 1.87, 5.97], [4.64, 5.31, 7.01], [9.07, 3.58, 9.75], [3.04, 0.7, 8.33], [7.87, 0.93, 2.09], [2.44, 9.0, 7.88], [9.33, 7.34, 0.24], [9.89, 4.21, 7.47], [5.53, 3.97, 2.07], [6.77, 10.51, 0.05], [2.89, 1.94, 10.58], [4.64, 9.98, 7.27], [0.54, 5.91, 4.42], [9.59, 7.43, 5.79], [2.6, 3.2, 3.79]], "P": [[0.24, 7.84, 1.86], [2.95, 6.46, 8.02], [8.11, 3.53, 6.38], [2.07, 4.05, 10.21], [9.7, 9.43, 4.98], [10.17, 5.34, 10.15], [1.18, 0.72, 0.09], [4.55, 0.43, 10.14], [9.76, 1.66, 2.97], [1.24, 0.28, 6.86], [1.57, 4.69, 2.59], [7.0, 2.61, 1.22], [4.85, 4.71, 0.19], [4.99, 9.78, 3.4], [5.98, 8.71, 6.31], [3.32, 7.83, 0.7], [8.82, 4.96, 2.92], [10.36, 8.64, 7.7], [6.99, 3.1, 9.12], [2.42, 7.21, 4.66], [4.56, 1.47, 6.74], [7.85, 10.68, 8.56], [2.53, 1.08, 3.83], [7.55, 7.18, 9.14], [7.55, 6.78, 5.36]], "Zr": [[3.09, 9.72, 5.35], [1.15, 7.63, 9.82], [2.19, 9.65, 2.29], [9.31, 1.12, 10.61], [0.72, 2.39, 8.56], [4.31, 5.49, 3.92], [4.65, 1.33, 1.95], [7.09, 2.96, 3.93], [7.0, 0.45, 6.15], [8.7, 7.64, 3.16], [2.06, 4.55, 6.09], [4.84, 8.28, 9.13], [3.89, 3.42, 8.47], [10.33, 2.36, 5.57], [7.52, 5.35, 0.62]]}}, "density": {"method": "The volume that VASP's r²SCAN gave after the learned potential's quench.", "known_error": "Against 31 measured amorphous metals it was 3% high on average, and its root-mean-square error in a change was 9%.", "g_per_cm3": 7.31}}